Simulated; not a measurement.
{"conductor": "TiSi2 (C54)", "space_group": "Fddd", "boundary": "(011) twin boundary", "disorientation_deg": 88, "guest": "O as an interstitial", "series": ["The resistance that guests add to the (011) twin boundary of TiSi2 (C54)", "The resistance that O adds to conductors' grain boundaries"], "method": "Landauer transmission at zero bias between two semi-infinite perfect crystals, from plane-wave PAW DFT in our DFT code, in r²SCAN, PBEsol and LAK (the meta-GGA of Lebeda, Aschebrock and Kümmel), all on one structure. The junction's potential comes from a slab of 99 atoms, with about 15 Å or more of each crystal, k-points that span 38 Å or more, a Gaussian smearing of 0.1 eV and no search for lower electronic states. The program then solved that slab again with Fermi–Dirac occupations at 300 K, on k-points that it chose for an error of 1% in the resistance (420 inequivalent ones in r²SCAN, where the table of runs counts the first run's). Each crystal's potential comes from a bulk run of its own. The plane waves fade out smoothly around 540 eV in r²SCAN, 510 eV in PBEsol and 570 eV in LAK. The conductance per area, G, is averaged over the electrons' energies at 300 K, with the atoms at rest, and is summed over 1,333 inequivalent k-points in r²SCAN, which the program refined. With G₁ and G₂ the perfect crystals' ballistic conductances, the specific resistance is 1/G − (1/G₁ + 1/G₂)/2, a formula that takes the arriving electrons' directions to be randomised. 1 fΩ m² is 10⁻¹⁵ Ω m². Those sizes and methods are of the cell with 3.53 guests per nm². The clean boundary has the same cutoffs, in its own repeat.", "structure_found_by": "The clean boundary is flat, ordered and at 0 K. 1,394 trials on interatomic potentials, ranked by the learned potential PET-MAD, proposed its forms, at the crystal's own composition. r²SCAN relaxed the best in a periodic bicrystal, whose boundaries are about 12 Å apart, and this is the lowest that ended soundly, or the simplest that ties with it. It was then set between two perfect crystals at r²SCAN's lattice, which were held at the offset of that bicrystal's grains, and r²SCAN relaxed the 19 Å between them again, in a slab with about 7 Å or more of each. At 0.88 guests per nm², a learned potential proposed the guest's sites, r²SCAN relaxed 6 of them, and the lowest sound one was taken. Each denser cell starts from that site in a smaller repeat, with no new search, so it needn't be the lowest form at its coverage, and whether it would form wasn't calculated. Every cell was relaxed as a bicrystal with guests at one of its two boundaries, whose grains could part and slide, and then between perfect crystals as the clean one was. The guests are an ordered array, and not a random one. The dilute guest had no moment over 0.1 μB, so no cell has spin.", "tests": "On 15 ordered grain boundaries in 11 conductors, 25 Å of each crystal in the slab changed the resistance by at most 0.5%. Relaxing a region about 10 Å thicker around each of those boundaries changed its resistance by at most 2%. As a second code, SIESTA with TBtrans repeated 200 of our smaller ordered boundaries in PBEsol, on the same structures and by the same formula. Of those, 95 had a guest, and 183 were drawn at random. It gave no result on 2 more. Our DFT code's whole resistance differed from SIESTA's by a median 1.3%, and by at most 20%. In seven null tests, in which the guest was the host's own atom in a shaken supercell, the resistance came within 1.5% of the clean boundary's, and our margin for a real change is twice that. Without the refined run, what the guests add in the main method moved by a median 0.2% of the clean boundary's resistance, and by at most 3%, in 51 cells of 19 cases. A null test at copper's coherent twin was then 3.6% off, so without that run the margin is 7% at a boundary that reflects under a tenth.", "lab_check": "We found no usable measurement of what a known amount of an impurity adds to a boundary's resistance. On elemental metals' clean boundaries this method missed its lab check, as in earlier studies, since real polycrystals resisted up to several times as much.", "the_dilute_site": {"about": "In r²SCAN, PBEsol and RPBE, on r²SCAN's structures, scaled to each method's lattice, at a fixed length and at 0 K. A negative energy favours the boundary over the guest's lowest such site in the bulk. In 20 tests, twice the area moved such an energy by about 0.04 eV on average (3 to 6% of the mean size), and by 0.2 eV at most. The lab check above isn't of these energies.", "sort": "an added atom", "distance_from_the_boundary's_plane_A": 0.0, "segregation_energy_eV": {"r²SCAN": -0.79, "PBEsol": -0.72, "RPBE": -0.72}}, "by_coverage": [{"guests_per_nm2": 0.88, "guests'_spacing_along_their_rows_and_between_those_A": [11.2, 10.1], "doubts": ["Some of these results are doubtful; see the notes after them."], "results": {"r²SCAN": {"specific_resistance_fOhm_m2": 1.04, "conductance_per_fOhm_m2": 0.3743, "perfect_crystal's_ballistic_conductance_per_fOhm_m2": 0.612, "percent_of_channels_reflected": 38.8, "program's_estimate_of_the_k_sum's_error_in_the_conductance_percent": 0.8}, "PBEsol": {"specific_resistance_fOhm_m2": 1.0, "conductance_per_fOhm_m2": 0.379, "perfect_crystal's_ballistic_conductance_per_fOhm_m2": 0.612, "percent_of_channels_reflected": 38.0, "program's_estimate_of_the_k_sum's_error_in_the_conductance_percent": 0.8}, "LAK": {"specific_resistance_fOhm_m2": 1.03, "conductance_per_fOhm_m2": 0.3771, "perfect_crystal's_ballistic_conductance_per_fOhm_m2": 0.616, "percent_of_channels_reflected": 38.7, "program's_estimate_of_the_k_sum's_error_in_the_conductance_percent": 0.7}}, "clean_boundary's_specific_resistance_fOhm_m2": {"r²SCAN": 0.823, "PBEsol": 0.778, "LAK": 0.81}, "added_resistance_fOhm_m2": {"r²SCAN": 0.214, "PBEsol": 0.226, "LAK": 0.217}, "added_as_percent_of_the_clean": {"r²SCAN": 26, "PBEsol": 29, "LAK": 27}, "agreement": "All 3 methods with a value have it raise the resistance, by 26% to 29%.", "in_r²SCAN": {"guest's_neighbours_within_1.25_times_its_shortest_bonds_A": {"Si": [1.69, 1.69], "Ti": [2.11]}, "widening_over_the_clean_boundary_A": 0.05, "grains'_slide_from_the_start_A": 0.0, "largest_change_in_a_distance_under_3.5_A_from_the_start_A": 0.01, "guest's_Bader_charge_e": -1.74}, "notes_on_the_results": {"doubts": ["In LAK this cell or the clean one lacks the second, refined self-consistent run, so their difference is less sure."]}}, {"guests_per_nm2": 3.53, "guests'_spacing_along_their_rows_and_between_those_A": [4.8, 5.9], "results": {"r²SCAN": {"specific_resistance_fOhm_m2": 1.67, "conductance_per_fOhm_m2": 0.3031, "perfect_crystal's_ballistic_conductance_per_fOhm_m2": 0.612, "percent_of_channels_reflected": 50.5, "program's_estimate_of_the_k_sum's_error_in_the_conductance_percent": 0.6}, "PBEsol": {"specific_resistance_fOhm_m2": 1.64, "conductance_per_fOhm_m2": 0.3052, "perfect_crystal's_ballistic_conductance_per_fOhm_m2": 0.612, "percent_of_channels_reflected": 50.1, "program's_estimate_of_the_k_sum's_error_in_the_conductance_percent": 0.6}, "LAK": {"specific_resistance_fOhm_m2": 1.67, "conductance_per_fOhm_m2": 0.3034, "perfect_crystal's_ballistic_conductance_per_fOhm_m2": 0.616, "percent_of_channels_reflected": 50.8, "program's_estimate_of_the_k_sum's_error_in_the_conductance_percent": 0.6}}, "clean_boundary's_specific_resistance_fOhm_m2": {"r²SCAN": 0.823, "PBEsol": 0.778, "LAK": 0.81}, "added_resistance_fOhm_m2": {"r²SCAN": 0.842, "PBEsol": 0.863, "LAK": 0.862}, "added_as_percent_of_the_clean": {"r²SCAN": 102, "PBEsol": 111, "LAK": 106}, "agreement": "All 3 methods with a value have it raise the resistance, by 102% to 111%.", "in_r²SCAN": {"guest's_neighbours_within_1.25_times_its_shortest_bonds_A": {"Si": [1.7, 1.7], "Ti": [2.11]}, "widening_over_the_clean_boundary_A": 0.18, "grains'_slide_from_the_start_A": 0.01, "largest_change_in_a_distance_under_3.5_A_from_the_start_A": 0.13, "guest's_Bader_charge_e": -1.74}}], "the_boundary": {"about": "In r²SCAN, for the clean boundary in the periodic bicrystal. A bond joins unlike atoms within 3.47 Å. An atom is disturbed if its neighbours lie, as a root mean square, over a tenth of the shortest bond from their places in either grain.", "lattice_constants_A": [4.779, 8.228, 8.521], "energy_J_m2": 0.273, "excess_volume_A3_per_A2": 0.12, "repeat's_area_A2": 28.3, "the_boundary's_plane_is": "a mirror", "disturbed_atoms_per_nm2": 35.3, "net_bonds_missing_per_nm2": 0.0, "shortest_distances_A": {"bicrystal": {"Si–Si": 2.31, "Si–Ti": 2.48, "Ti–Ti": 3.18}, "bulk": {"Si–Si": 2.52, "Si–Ti": 2.55, "Ti–Ti": 3.19}}}, "structure_at_3.53_guests_per_nm2": {"guest's_place_among_the_atoms_between_counted_from_0": 20, "repeat_in_the_plane_A": [[4.7789, 0.0, 0.0], [0.0, 5.9227, 0.0]], "lower_crystal": {"fills_the_heights_below_A": 2.531, "vectors_A": [[-4.7789, 0.0, 0.0], [0.0, -5.9227, 0.0], [2.3894, 2.8576, 2.9596]], "atoms_A": [["Ti", 4.174, 1.483, 5.971], ["Ti", 2.979, 1.587, 3.012], ["Si", 1.784, 0.762, -0.91], ["Si", 1.784, 2.619, 1.014], ["Si", 2.979, -0.342, 1.014], ["Si", 2.979, 3.516, 5.01]]}, "atoms_between_A": [["Ti", 1.783, 4.545, 3.01], ["Ti", 2.98, 1.584, 3.013], ["Si", 4.175, 5.474, 3.974], ["Si", 0.589, 2.512, 3.974], ["Si", 2.982, 3.512, 5.003], ["Si", 1.779, 0.547, 5.005], ["Ti", 4.169, 1.482, 5.973], ["Ti", 0.588, 4.442, 5.976], ["Si", 1.781, 2.398, 6.91], ["Si", 2.978, 5.366, 6.927], ["Si", 4.167, 3.411, 7.951], ["Si", 0.581, 0.463, 7.973], ["Ti", 1.765, 4.352, 8.905], ["Ti", 2.988, 1.358, 8.912], ["Si", 0.628, 2.235, 9.916], ["Si", 4.229, 5.356, 10.006], ["Si", 3.26, 3.299, 10.564], ["Si", 1.815, 0.247, 10.861], ["Ti", 4.091, 1.243, 12.035], ["Ti", 0.676, 4.136, 12.035], ["O", 2.46, 3.001, 12.035], ["Si", 1.815, 0.247, 13.209], ["Si", 3.26, 3.299, 13.505], ["Si", 4.229, 5.356, 14.063], ["Si", 0.628, 2.235, 14.154], ["Ti", 2.988, 1.358, 15.158], ["Ti", 1.764, 4.352, 15.164], ["Si", 0.581, 0.464, 16.096], ["Si", 4.167, 3.411, 16.119], ["Si", 2.978, 5.367, 17.142], ["Si", 1.781, 2.398, 17.159], ["Ti", 0.588, 4.442, 18.093], ["Ti", 4.169, 1.483, 18.096], ["Si", 2.981, 3.512, 19.066], ["Si", 1.778, 0.547, 19.064], ["Si", 4.174, 5.474, 20.095], ["Si", 0.589, 2.513, 20.096], ["Ti", 2.979, 1.585, 21.056], ["Ti", 1.783, 4.546, 21.06]], "upper_crystal": {"fills_the_heights_above_A": 21.538, "vectors_A": [[4.7789, 0.0, 0.0], [0.0, 5.9227, 0.0], [-2.3894, -2.8576, 2.9596]], "atoms_A": [["Ti", 0.589, 4.445, 18.098], ["Ti", 1.784, 4.341, 15.138], ["Si", 2.979, 5.166, 11.217], ["Si", 2.979, 3.309, 13.141], ["Si", 1.784, 6.27, 13.141], ["Si", 1.784, 2.412, 17.136]]}}, "run_times": ["r²SCAN relaxation between two leads, in our DFT code, 3 runs (66 to 265 atoms): 9 to 25 s each on one H200.", "r²SCAN relaxation of a bicrystal and its third vector, in our DFT code, 2 runs (192 to 193 atoms): 9 to 13 s each on one H200.", "r²SCAN transmission in our DFT code, 3 runs (98 to 393 atoms): 105 to 5,997 s each on one H200.", "PBEsol transmission in our DFT code, 3 runs (98 to 393 atoms): 108 to 5,057 s each on one H200.", "transmission in our DFT code, with no result as it passed its time limit: 7,204 s on one H200.", "LAK transmission in our DFT code, in which at least one calculation stopped for want of memory (393 atoms): 700 s on 32 vCPUs (AMD EPYC).", "LAK transmission in our DFT code, 3 runs (98 to 393 atoms): 135 to 735 s each on one H200.", "r²SCAN relaxation of a bicrystal and its third vector, in our DFT code, 2 runs (48 to 49 atoms): 21 to 65 s each on 16 vCPUs (AMD EPYC)."]}